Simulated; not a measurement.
{"formula": "Sr2Cu4GaGe3", "space_group": "P-4m2", "property": "Bader charges", "method": {"name": "r²SCAN, with Bader's analysis of the density", "program": "our DFT code", "known_error": "In our tests on over 100 crystals, our DFT code's and VASP's mean charges of an element differed by 0.01 e in the median, and by about 0.3 e at most, in perchlorates, where our DFT code's match a calculation with all the electrons."}, "notes": ["Sites are numbered by element in the order of the structure's list, and are given only where an element's atoms differ by 0.05 e or more.", "A Bader charge is not an oxidation state: in a salt it's usually smaller, and in an alloy it also counts how the atoms share the space.", "Our own script averages the atoms' charges, and gives any maximum of the density on a bond between two like atoms of a non-metal or metalloid to those atoms.", "Electrons between the atoms, as in an electride, count as an atom's unless the density has a maximum there."], "values": {"mean_charges_e": {"Sr": 1.37, "Cu": -0.29, "Ga": -0.02, "Ge": -0.52}, "charges_of_unlike_sites_e": {"Cu1": -0.17, "Cu2": -0.17, "Cu3": -0.41, "Ge1": -0.4, "Ge2": -0.58}, "mean_basin_volumes_Å3": {"Sr": 17.8, "Cu": 16.2, "Ga": 18.3, "Ge": 21.5}}, "structure": {"cell": {"a": 4.233, "c": 10.243}, "sites": [["Sr", "2g", 0, 0.5, 0.2449], ["Cu", "1a", 0, 0, 0], ["Cu", "1b", 0.5, 0.5, 0], ["Cu", "2g", 0, 0.5, 0.6308], ["Ga", "1c", 0.5, 0.5, 0.5], ["Ge", "1d", 0, 0, 0.5], ["Ge", "2g", 0, 0.5, 0.8749]], "relaxed_in": "r²SCAN", "starting_structure": "a calculated one from the Alexandria database"}, "ground_state": {"method": "r²SCAN", "program": "our DFT code", "energy_above_hull_meV_per_atom": 45, "magnetic_order": "none"}, "run_times": {"this_property": ["Our DFT code, r²SCAN single point with Bader charges (10 atoms, 486 k-points): 68 s on 4 vCPUs (AMD EPYC)."]}}